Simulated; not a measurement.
{"material": "amorphous Hf₀.₆Ti₀.₄O₂ on GaN", "family": "amorphous insulators on GaN and silicon carbide", "design": {"channel": "GaN", "host": "Hf", "guest": "Ti", "share": 0.4, "nitrogen": 0}, "what": "one cell of amorphous Hf₀.₆Ti₀.₄O₂", "formula": "Hf21Ti14O70", "method": "Quenched from the melt with the learned potential PET-MAD, which also gave the vibrations, and relaxed with its cell in r²SCAN (our DFT code). The gap with vibrations is from one snapshot, so its difference from the gap at rest is noisy. A gap is at Γ. It passes over one filled level for every 20 anions, and up to as many empty ones that are spread over fewer than ten atoms. The optical permittivity is from r²SCAN in VASP.", "check_against_measurements": {"summary": "Barriers for holes were compared with 18 photoemission values from three groups, mostly of simple oxides on GaN. A change of insulator within one group's values was 0.63 eV off, against 1.03 eV for predicting no change, but among the metal oxides alone it was hardly better than predicting no change. Barriers for electrons failed the same check (1.6 eV off, no better than no change), and oxynitrides, the interface's own dipole and the other properties are unchecked.", "properties": {"barrier for holes": {"bar": "missed, with an error in a change of 0.63 eV, where 0.5 was allowed and predicting no change gives 1.03", "least_change_taken_as_resolved": "0.65 eV"}}, "failed": {"barrier for electrons": "an error in a change of 1.63 eV, against a bar of 0.50 and 1.60 for predicting no change"}}, "known_limit": "Against 12 measured cases on GaN and SiC, ten of this method's conduction edges were within about 0.8 eV, as often high as low. MgO's was about 3 eV too low, and that of an oxide of Al and Ti 1.5 eV too high. So a change in the barrier for electrons between insulators was no better than predicting none.", "caveats": ["By our own rule, a cell is partly crystallised if its cations' strongest Bragg peak is over half a perfect crystal's. Glassy ones have 0.15 to 0.4 of it, and some lie between.", "The hybrid's gaps of these glasses can miss those of real films by about 2 eV either way. Silica's is 9.9 eV against a measured 8.9 (Afanas'ev and Stesmans, 2000), and MgO's barriers on GaN are 2.3 eV for holes and 0.1 for electrons, against a measured 1.2 and 2.8 (Supardan and colleagues, 2019)."], "quench_ps": 14.1, "partly_crystallised": false, "density_g_cm3": 6.932, "optical_permittivity_zz": 4.482, "gap_ev": {"r2scan": 3.72, "hse06": 4.968, "dielectric_dependent_pbe0": 5.472, "dielectric_dependent_pbe0_with_vibrations": 5.33}, "cations": {"Hf": {"anions_around": 6.524, "median_bond_angstrom": 2.101}, "Ti": {"anions_around": 5.143, "median_bond_angstrom": 1.913}}, "largest_force_left_ev_angstrom": 0.021, "structure_from_learned_potential": {"lattice_angstrom": [[11.05, 0.0, 0.0], [0.0, 11.05, 0.0], [0.0, 0.0, 11.05]], "sites_fractional": [["Hf", 0.0834, 0.1571, 0.0292], ["O", 0.893, 0.4835, 0.3099], ["O", 0.848, 0.9414, 0.0455], ["Hf", 0.7024, 0.1984, 0.3661], ["O", 0.7115, 0.5105, 0.1403], ["O", 0.3372, 0.3255, 0.4805], ["O", 0.1314, 0.9918, 0.0967], ["O", 0.1836, 0.9934, 0.6113], ["O", 0.2222, 0.473, 0.0664], ["O", 0.7651, 0.7623, 0.2432], ["O", 0.0988, 0.2559, 0.1805], ["O", 0.8871, 0.2445, 0.4003], ["O", 0.7143, 0.9045, 0.7292], ["O", 0.2894, 0.0314, 0.8341], ["Ti", 0.7957, 0.7845, 0.0721], ["Hf", 0.3108, 0.8923, 0.5347], ["Ti", 0.4228, 0.1825, 0.4104], ["O", 0.6604, 0.5708, 0.8856], ["Hf", 0.6984, 0.2413, 0.8072], ["Ti", 0.6029, 0.3807, 0.0911], ["O", 0.7569, 0.0493, 0.26], ["Hf", 0.3943, 0.2035, 0.8376], ["Hf", 0.4786, 0.4599, 0.4211], ["O", 0.4915, 0.8677, 0.9033], ["O", 0.5349, 0.1432, 0.2893], ["O", 0.678, 0.0623, 0.4839], ["O", 0.2929, 0.2018, 0.6838], ["Ti", 0.7568, 0.5929, 0.2884], ["O", 0.0228, 0.0671, 0.8618], ["O", 0.6443, 0.8367, 0.5178], ["O", 0.3153, 0.1445, 0.2826], ["O", 0.583, 0.2165, 0.0685], ["Hf", 0.3738, 0.5186, 0.1451], ["Hf", 0.6257, 0.7477, 0.8426], ["O", 0.5475, 0.8603, 0.2762], ["Ti", 0.2605, 0.365, 0.629], ["O", 0.2207, 0.5355, 0.6345], ["O", 0.7103, 0.6567, 0.6814], ["O", 0.8161, 0.2332, 0.6672], ["Ti", 0.1101, 0.4411, 0.9573], ["Hf", 0.0716, 0.7144, 0.7545], ["O", 0.9539, 0.8673, 0.6889], ["Hf", 0.0325, 0.9519, 0.4948], ["Hf", 0.6984, 0.9021, 0.3549], ["Ti", 0.803, 0.5129, 0.683], ["Ti", 0.9577, 0.5608, 0.4588], ["O", 0.7401, 0.3465, 0.9634], ["Hf", 0.8096, 0.7847, 0.5941], ["O", 0.5797, 0.0047, 0.0828], ["O", 0.4957, 0.399, 0.2268], ["Ti", 0.3458, 0.8781, 0.829], ["Ti", 0.3501, 0.6352, 0.6443], ["Hf", 0.5203, 0.4775, 0.7951], ["Hf", 0.2321, 0.7002, 0.3408], ["O", 0.336, 0.5385, 0.331], ["O", 0.27, 0.8023, 0.962], ["O", 0.095, 0.0256, 0.3467], ["O", 0.2421, 0.7723, 0.7132], ["O", 0.7496, 0.2787, 0.2045], ["O", 0.3554, 0.1885, 0.0148], ["O", 0.9922, 0.1036, 0.5947], ["O", 0.4386, 0.8845, 0.6714], ["O", 0.4606, 0.5077, 0.6017], ["O", 0.8933, 0.6572, 0.0701], ["O", 0.869, 0.8926, 0.4527], ["O", 0.3483, 0.3883, 0.7803], ["O", 0.1402, 0.8051, 0.4805], ["O", 0.4886, 0.4768, 0.0087], ["Ti", 0.2283, 0.0053, 0.2524], ["O", 0.5385, 0.309, 0.8638], ["O", 0.1338, 0.2804, 0.8984], ["O", 0.9686, 0.4257, 0.0532], ["O", 0.5535, 0.1252, 0.7437], ["O", 0.358, 0.7127, 0.4985], ["O", 0.1055, 0.5749, 0.8637], ["O", 0.8287, 0.661, 0.4407], ["O", 0.9138, 0.1803, 0.0785], ["O", 0.4246, 0.0484, 0.5053], ["O", 0.6704, 0.4106, 0.7046], ["O", 0.6264, 0.5532, 0.373], ["O", 0.6327, 0.7522, 0.0364], ["O", 0.3817, 0.6943, 0.1644], ["O", 0.951, 0.6436, 0.6297], ["Hf", 0.8764, 0.944, 0.8527], ["Hf", 0.1288, 0.1283, 0.7216], ["O", 0.3006, 0.888, 0.3463], ["O", 0.7653, 0.0939, 0.8923], ["O", 0.5639, 0.2958, 0.4481], ["O", 0.1018, 0.5855, 0.3953], ["Hf", 0.4841, 0.8389, 0.1132], ["O", 0.8932, 0.4339, 0.5559], ["Hf", 0.7397, 0.1101, 0.0842], ["Hf", 0.9353, 0.3215, 0.2101], ["Ti", 0.4533, 0.115, 0.1319], ["Hf", 0.8153, 0.5169, 0.9782], ["O", 0.3586, 0.9722, 0.1303], ["O", 0.1419, 0.7576, 0.189], ["O", 0.4548, 0.6542, 0.7844], ["O", 0.0972, 0.3026, 0.6322], ["Hf", 0.5838, 0.9892, 0.622], ["O", 0.0335, 0.8188, 0.9046], ["O", 0.8021, 0.7757, 0.8895], ["Ti", 0.9334, 0.2619, 0.563], ["Ti", 0.134, 0.8299, 0.0423], ["O", 0.8887, 0.4852, 0.8131]]}, "structure_after_r2scan": {"lattice_angstrom": [[10.911, 0.279, 0.279], [0.279, 11.331, -0.206], [0.279, -0.206, 10.749]], "sites_fractional": [["Hf", 0.0945, 0.1372, 0.022], ["O", 0.8988, 0.475, 0.3051], ["O", 0.8464, 0.9351, 0.0418], ["Hf", 0.695, 0.1958, 0.3709], ["O", 0.7286, 0.4997, 0.1387], ["O", 0.3248, 0.3479, 0.4836], ["O", 0.1281, 0.9808, 0.1036], ["O", 0.1882, 0.9948, 0.6108], ["O", 0.24, 0.4684, 0.0654], ["O", 0.7616, 0.7546, 0.2383], ["O", 0.1008, 0.2298, 0.1856], ["O", 0.879, 0.2405, 0.3935], ["O", 0.7114, 0.9023, 0.7285], ["O", 0.2849, 0.043, 0.8386], ["Ti", 0.7943, 0.7789, 0.0601], ["Hf", 0.3196, 0.89, 0.53], ["Ti", 0.4026, 0.1859, 0.435], ["O", 0.693, 0.5772, 0.8718], ["Hf", 0.6807, 0.2374, 0.8045], ["Ti", 0.6243, 0.374, 0.0961], ["O", 0.7498, 0.0501, 0.2559], ["Hf", 0.3706, 0.2179, 0.8426], ["Hf", 0.4765, 0.46, 0.4268], ["O", 0.4902, 0.8803, 0.9049], ["O", 0.5106, 0.1582, 0.2899], ["O", 0.6704, 0.062, 0.4828], ["O", 0.2978, 0.2139, 0.6675], ["Ti", 0.7587, 0.5916, 0.2885], ["O", 0.028, 0.0561, 0.8556], ["O", 0.6435, 0.8393, 0.5126], ["O", 0.2763, 0.1429, 0.3496], ["O", 0.593, 0.2172, 0.0388], ["Hf", 0.3864, 0.5237, 0.1446], ["Hf", 0.6295, 0.7578, 0.836], ["O", 0.5454, 0.8753, 0.2739], ["Ti", 0.2384, 0.3767, 0.6376], ["O", 0.212, 0.5606, 0.649], ["O", 0.6998, 0.6621, 0.6689], ["O", 0.787, 0.2217, 0.644], ["Ti", 0.1496, 0.434, 0.939], ["Hf", 0.0811, 0.6953, 0.7481], ["O", 0.9583, 0.8621, 0.6793], ["Hf", 0.0278, 0.9466, 0.5101], ["Hf", 0.7003, 0.9033, 0.3496], ["Ti", 0.8023, 0.5212, 0.6951], ["Ti", 0.9587, 0.5504, 0.4543], ["O", 0.7387, 0.3517, 0.9449], ["Hf", 0.8095, 0.7818, 0.5888], ["O", 0.5845, 0.0077, 0.0762], ["O", 0.5021, 0.4003, 0.2258], ["Ti", 0.3427, 0.8887, 0.835], ["Ti", 0.3564, 0.6433, 0.6529], ["Hf", 0.541, 0.4949, 0.8101], ["Hf", 0.2305, 0.7012, 0.339], ["O", 0.3379, 0.5415, 0.3316], ["O", 0.282, 0.8142, 0.9807], ["O", 0.0717, 0.0111, 0.3484], ["O", 0.2452, 0.7771, 0.7271], ["O", 0.7416, 0.2742, 0.2007], ["O", 0.3538, 0.2018, 0.0261], ["O", 0.9942, 0.1124, 0.5971], ["O", 0.4392, 0.8816, 0.6744], ["O", 0.4564, 0.5041, 0.6178], ["O", 0.8959, 0.6517, 0.0548], ["O", 0.8706, 0.8875, 0.4504], ["O", 0.2853, 0.4004, 0.8093], ["O", 0.1474, 0.8033, 0.489], ["O", 0.5144, 0.4821, 0.0066], ["Ti", 0.2165, 0.0139, 0.2664], ["O", 0.5102, 0.3243, 0.8298], ["O", 0.1538, 0.2489, 0.8894], ["O", 0.989, 0.4052, 0.0438], ["O", 0.5425, 0.1201, 0.7589], ["O", 0.3693, 0.7093, 0.5013], ["O", 0.1066, 0.5754, 0.8798], ["O", 0.8328, 0.6579, 0.434], ["O", 0.9184, 0.1738, 0.0693], ["O", 0.4277, 0.0408, 0.5111], ["O", 0.6817, 0.4132, 0.7052], ["O", 0.6251, 0.5522, 0.3745], ["O", 0.6281, 0.7559, 0.0329], ["O", 0.3871, 0.6974, 0.1705], ["O", 0.9462, 0.6393, 0.6297], ["Hf", 0.8834, 0.941, 0.847], ["Hf", 0.131, 0.1364, 0.7197], ["O", 0.2951, 0.8868, 0.3386], ["O", 0.7724, 0.0945, 0.8793], ["O", 0.5566, 0.2991, 0.458], ["O", 0.1043, 0.5862, 0.3981], ["Hf", 0.4719, 0.8482, 0.1156], ["O", 0.8888, 0.43, 0.5549], ["Hf", 0.7458, 0.104, 0.0762], ["Hf", 0.9382, 0.3103, 0.2031], ["Ti", 0.4647, 0.1229, 0.1243], ["Hf", 0.8449, 0.5003, 0.9751], ["O", 0.3588, 0.999, 0.1398], ["O", 0.1341, 0.7433, 0.1896], ["O", 0.4619, 0.6616, 0.7965], ["O", 0.0872, 0.311, 0.6368], ["Hf", 0.5776, 0.9902, 0.6258], ["O", 0.0417, 0.8124, 0.9012], ["O", 0.8088, 0.7768, 0.8774], ["Ti", 0.9192, 0.2614, 0.5584], ["Ti", 0.1291, 0.8231, 0.0474], ["O", 0.9121, 0.4739, 0.8012]]}, "run_times": ["r²SCAN and HSE06 on the channel's crystal in our DFT code (4 atoms): 11 s on 16 vCPUs (Intel Xeon).", "melt, quench and vibrations of the glass with PET-MAD, 6 runs (105 atoms): 1,919 to 3,175 s each on 4 vCPUs (AMD EPYC).", "r²SCAN relaxation of the glass in our DFT code, 6 runs (105 atoms): 136 to 359 s each on 16 vCPUs (AMD EPYC).", "levels of the glass in our DFT code, once with HSE06 and twice with dielectric-dependent PBE0, 6 runs (105 atoms): 445 to 846 s each on 16 vCPUs (AMD EPYC, Intel Xeon).", "melt and quench of the insulator on the channel with PET-MAD, 10 runs (282 atoms): 1,068 to 2,437 s each on 16 vCPUs (AMD EPYC, Intel Xeon).", "r²SCAN relaxation of the stack in our DFT code, 10 runs (372 atoms): 495 to 902 s each on 16 vCPUs (AMD EPYC, Intel Xeon)."]}